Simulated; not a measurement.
{"material": "amorphous Si₉₃H₇ at 2.303 g/cm³", "nominal_atomic_percent": {"H": 7.0, "Si": 93.0}, "how_its_cells_were_made": "Learned potentials (NEPs) cooled 6 melts of about 105 atoms (starting temperature 2000 to 2300 K) at 4.8 to 320 K/ps, at the stated density. Of several coolings of each, the amorphous one of lowest energy was annealed by the learned potential PET-MAD. The amorphous ones were 5 from NEP89 and 1 from the NEP fitted to PBEsol. VASP, in r²SCAN+rVV10 without spin, then relaxed each glass's atoms at 0 K. Springs hindered gas molecules from forming while it was hot. The density is an input. So fast a quench leaves far more dangling bonds than a real film has, and the composition may really crystallise or unmix.", "cells": 6, "density": {"method": "It's an input.", "g_per_cm3": 2.3}, "pressure": {"method": "The static pressure at that density, in r²SCAN+rVV10 by our DFT code.", "known_error": "It was within 1.5 GPa of VASP's in 19 films. It depends on the quench, and isn't a prediction of a deposited film's stress.", "gpa": 1.5}, "thermal_conductivity": {"method": "Calculated by the harmonic theory of Allen and Feldman, in r²SCAN+rVV10 without spin, by our plane-wave PAW DFT code. That relaxed each cell's atoms again at its volume, to 0.003 eV/Å, and found its force constants by perturbation theory, at 500 eV and the k-point (¼, ¼, ¼). They were interpolated to 4×4×4 wavevectors, with the long-ranged forces of the Born charges. Those forces are left out in cells 2, 3, 4 and 5, where the filled and empty levels at that k-point, which may be a defect's, lie within 0.5 eV, and the levels there are smeared by 0.05 eV. A mode's diffusivity sums its couplings to the others by the heat flux, and we gave that sum's delta function a Gaussian's standard deviation of 1.1 meV, which is four spacings of the lower half of the modes. The modes have Bose–Einstein statistics, and the structure is frozen at every temperature. Anharmonicity, the long free paths of sound waves, any electrons' heat and a film's interfaces are left out.", "known_error": "It failed its check, and can read far too low. For 17 films of silicon nitride, silicon and carbon at room temperature, it gave a median 0.7 of the measured value, and 0.4 to 1.0 for eight in ten. It told them apart no better than one constant does. Hydrogenated silicon came out at a third of the measured value, and a bulk diamond-like carbon at under a tenth. Three carbon films read 0.8 to 1.5 at room temperature, and 0.4 to 0.9 at 100 K.", "numerical_tests": "In tests on ten networks' cells, more k-points moved the value at 300 K by 1% or less, and the Born charges' forces by up to 3%. Twice the atoms raised silicon's by 11%. VASP's force constants, with our own sum, agreed within about 1% in one cell.", "cautions": ["Some of these results are doubtful; see the notes after them."], "at_300_k_w_per_m_k": 0.721, "its_standard_error_over_the_cells": 0.01, "by_cell_at_300_k_w_per_m_k": {"1": 0.706, "2": 0.727, "3": 0.718, "4": 0.684, "5": 0.715, "6": 0.777}, "thermal_diffusivity_at_300_k_mm2_per_s": 0.422, "by_temperature_w_per_m_k": {"100 K": 0.437, "150 K": 0.571, "200 K": 0.647, "250 K": 0.693, "300 K": 0.721, "400 K": 0.753, "500 K": 0.768, "600 K": 0.777}, "notes_on_the_results": {"cautions": ["In cells 1, 3, 5 and 6, halving or doubling the Gaussian changes the value at 300 K by 11 to 12%.", "In every cell, halving or doubling the Gaussian changes the value at 100 K by 13 to 18%."]}}, "minimum_thermal_conductivity": {"method": "Cahill and Pohl's formula, for comparison, with the speeds of sound from Voigt's averages of VASP's r²SCAN+rVV10 elastic constants. For those a learned potential proposed how the ions follow a strain.", "known_error": "For 17 films, the value at 300 K was a median 0.75 of the measured one, and 0.55 to 1.5 for eight in ten. It told them apart no better than one constant does.", "longitudinal_and_transverse_speeds_km_per_s": [7.65, 4.39], "at_300_k_w_per_m_k": 1.1, "at_high_temperature_w_per_m_k": 1.3}, "thermodynamics": {"method": "Our harmonic sums over the same r²SCAN+rVV10 modes of our DFT code, at constant volume.", "known_error": "They weren't checked against measurements. They leave out anharmonicity, expansion, the glass transition and the configurational entropy.", "heat_capacity_j_per_g_k": {"100 K": 0.3, "150 K": 0.467, "200 K": 0.593, "250 K": 0.681, "300 K": 0.741, "400 K": 0.814, "500 K": 0.854, "600 K": 0.878}, "vibrational_entropy_at_300_k_j_per_k_and_mole_of_atoms": 19.8, "zero_point_energy_mev_per_atom": 68.6}, "vibrations": {"method": "Our sums over the same harmonic r²SCAN+rVV10 modes and Allen–Feldman diffusivities of our DFT code, with the cells pooled. A participation ratio is 1 where all atoms share a mode's energy equally.", "known_error": "They weren't checked against measurements. In four cells of various glasses, VASP's wavenumbers agreed within about 5 cm⁻¹ (root mean square). So small a cell describes the lowest band poorly, and overstates a localised mode's participation ratio.", "columns": ["per cent of the modes", "their mean diffusivity in mm²/s", "per cent of the conductivity at 300 K", "their mean participation ratio at Γ", "per cent of the infrared intensity at Γ, by the Born charges of cells 1 and 6"], "by_wavenumber_per_cm": {"0 to 100": [4.7, 1.384, 19.7, 0.46, 1.3], "100 to 200": [27.7, 0.534, 43.1, 0.54, 3.6], "200 to 300": [9.8, 0.671, 17.7, 0.43, 3.4], "300 to 400": [15.8, 0.318, 12.1, 0.44, 6.7], "400 to 500": [26.2, 0.12, 6.7, 0.35, 6.6], "500 to 600": [10.4, 0.037, 0.7, 0.14, 7.8], "600 to 700": [2.7, 0.008, 0.0, 0.02, 20.0], "700 to 800": [0.3, 0.001, 0.0, 0.02, 2.0], "800 to 900": [0.1, 0.0, 0.0, 0.02, 0.0], "900 to 1000": [0.1, 0.001, 0.0, 0.01, 2.1], "1600 to 1700": [0.1, 0.017, 0.0, 0.01, 26.8], "1900 to 2000": [0.1, 0.0, 0.0, 0.01, 1.6], "2000 to 2100": [0.9, 0.0, 0.0, 0.01, 9.8], "2100 to 2200": [1.2, 0.001, 0.0, 0.01, 8.2], "2200 to 2300": [0.1, 0.0, 0.0, 0.01, 0.0]}}, "run_times": ["r²SCAN+rVV10 relaxation, perturbation theory with a field and Allen–Feldman sums in our DFT code, 2 runs (102 to 107 atoms): 1,536 to 3,476 s each on 16 vCPUs (AMD EPYC, Intel Xeon).", "r²SCAN+rVV10 relaxation, perturbation theory and Allen–Feldman sums in our DFT code, 4 runs (102 to 108 atoms): 1,250 to 1,689 s each on 16 vCPUs (AMD EPYC)."]}